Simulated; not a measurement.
{"formula": "YAgAl3", "space_group": "I4mm", "property": "plasma frequency and Fermi velocity", "method": {"name": "r²SCAN", "program": "The DFT code and BoltzTraP2 26.3.1", "known_error": "In our tests on 28 metals, its plasma frequencies missed the measured ones by 13% in the median and were mostly too high, most of all in the magnets Fe and FeSn, at 1.7 and 2.6 times the measured."}, "notes": ["BoltzTraP2 interpolated the bands from 187 irreducible k-points. The sums over the Fermi surface are at 300 K, without spin–orbit coupling. The plasma frequency is Drude's, unscreened. All electrons are taken to have one mean free path λ, which isn't calculated. Correlations that make electrons heavier are left out."], "caution": "The crystal's structure or ground state is in some doubt; see the notes after the results.", "values": {"plasma_frequency_eV": 3.94, "rms_fermi_velocity_1e5_m_per_s": 7.77, "resistivity_times_mean_free_path_1e-16_ohm_m2": 26.2, "lowest_plasma_frequency_eV": 2.47, "highest_plasma_frequency_eV": 4.5, "resistivity_times_mean_free_path_along_best_axis_1e-16_ohm_m2": 20.5, "resistivity_times_mean_free_path_along_worst_axis_1e-16_ohm_m2": 59.6}, "structure": {"cell": {"a": 4.158, "c": 11.331}, "sites": [["Y", "2a", 0, 0, 0], ["Ag", "2a", 0, 0, 0.3726], ["Al", "2a", 0, 0, 0.5909], ["Al", "4b", 0, 0.5, 0.2369]], "relaxed_in": "r²SCAN", "starting_structure": "a calculated one from the Alexandria database"}, "ground_state": {"method": "r²SCAN", "program": "dft", "energy_above_hull_meV_per_atom": 4, "magnetic_order": "none"}, "notes_on_the_results": {"notes": ["The plasma frequency is 4.50 eV in the ab plane and 2.47 along c, with a root mean square of 3.94. On their own k-mesh, these sums have 0.19 states per eV and atom at the Fermi level.", "The resistivity times λ is 20.5 × 10⁻¹⁶ Ω m² in the ab plane and 59.6 along c, with a harmonic mean of 26.2.", "The remaining notes are on the crystal's structure and ground state.", "Learned potentials relaxed some other structures of this formula and put them higher, and DFT didn't calculate them, so one may still be lower."]}, "run_times": {"this_property": ["r²SCAN single point with band energies, 3 runs (5 atoms, 512 k-points): from 6 s (bands at 87 k-points) to 12 s (bands at 320 k-points) on 4 vCPUs (AMD EPYC), summing to 29 s.", "BoltzTraP2, band interpolation and Boltzmann transport, 2 runs (5 atoms, 3 bands): 7 s (87 irreducible k-points) and 7 s (187 irreducible k-points) on 4 vCPUs (AMD EPYC).", "Together these used 2.9 vCPU-minutes."]}}